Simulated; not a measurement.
{"material": "amorphous C₄₈Si₂₇H₁₅N₁₀ at 2.221 g/cm³", "nominal_atomic_percent": {"C": 48.0, "H": 15.0, "N": 10.0, "Si": 27.0}, "how_its_cells_were_made": "Learned potentials (NEPs) cooled 6 melts of about 112 atoms (starting temperature 3600 to 4000 K) at 7.9 to 35 K/ps, at the stated density. Of several coolings of each, the amorphous one of lowest energy was annealed by the learned potential PET-MAD. The amorphous ones were 6 from NEP89. VASP, in r²SCAN+rVV10 without spin, then relaxed each glass's atoms at 0 K. Springs hindered gas molecules from forming while it was hot. The density is an input. So fast a quench leaves far more dangling bonds than a real film has, and the composition may really crystallise or unmix.", "cell": "Number 1 of 6. One cell's values scatter about the glass's.", "atoms_in_the_cell": {"C": 54, "H": 17, "N": 11, "Si": 30}, "structure": {"method": "A learned potential's quench, last relaxed in r²SCAN+rVV10 by our DFT code.", "cubic_cell_side_angstrom": 10.752, "positions_angstrom": {"C": [[8.86, 0.53, 3.46], [7.42, 8.21, 1.43], [3.79, 2.34, 5.06], [5.62, 9.24, 8.31], [1.28, 7.15, 9.8], [3.09, 9.56, 10.01], [2.62, 7.12, 9.61], [4.73, 6.85, 7.92], [6.0, 0.56, 0.89], [3.52, 8.27, 9.41], [4.65, 8.12, 8.61], [3.64, 5.26, 0.09], [8.85, 7.25, 10.02], [0.1, 2.55, 6.38], [7.79, 9.09, 0.34], [9.45, 2.83, 0.82], [3.38, 5.88, 9.64], [4.12, 5.72, 8.38], [0.43, 0.29, 8.83], [6.47, 8.57, 2.48], [0.74, 9.86, 4.59], [0.87, 6.52, 4.79], [9.94, 1.26, 6.32], [7.92, 6.91, 1.42], [5.55, 3.56, 0.82], [3.38, 1.85, 3.72], [0.59, 3.06, 5.17], [4.88, 4.65, 0.37], [9.36, 6.44, 9.01], [2.63, 9.88, 6.98], [9.0, 6.7, 0.57], [7.73, 10.55, 3.52], [1.34, 9.26, 3.54], [7.55, 5.53, 7.77], [3.75, 10.02, 6.25], [8.18, 8.47, 9.92], [7.51, 5.74, 2.23], [10.74, 1.59, 9.31], [10.07, 5.76, 0.88], [3.04, 2.07, 0.2], [7.9, 3.51, 5.71], [8.97, 3.68, 3.4], [8.66, 6.34, 7.72], [3.88, 0.68, 3.43], [4.49, 10.3, 3.35], [0.44, 7.29, 6.1], [1.87, 4.41, 2.93], [8.43, 7.44, 4.66], [1.94, 2.3, 0.96], [8.75, 9.25, 7.06], [5.02, 2.68, 5.46], [8.32, 4.12, 4.54], [5.28, 3.37, 6.81], [0.41, 2.18, 3.9]], "H": [[9.25, 7.56, 3.93], [2.42, 9.39, 0.1], [10.75, 6.41, 4.12], [5.62, 7.87, 2.48], [7.35, 5.1, 8.76], [0.81, 6.78, 7.0], [2.96, 2.4, 5.76], [7.46, 10.65, 9.11], [0.85, 4.62, 2.59], [3.95, 10.12, 10.39], [5.85, 2.57, 4.76], [5.41, 10.04, 9.05], [8.32, 9.78, 6.2], [5.25, 6.88, 6.96], [0.03, 6.25, 1.58], [1.25, 9.65, 2.52], [0.78, 8.11, 9.93]], "N": [[4.49, 5.4, 2.93], [2.24, 7.06, 2.05], [3.68, 7.51, 4.5], [4.98, 1.92, 9.27], [2.55, 3.17, 7.95], [7.85, 2.4, 8.46], [6.65, 0.87, 6.89], [0.46, 4.09, 9.5], [6.06, 5.7, 5.11], [5.98, 9.12, 5.35], [3.21, 5.0, 5.63]], "Si": [[8.99, 4.47, 1.76], [6.61, 4.63, 6.41], [0.79, 3.02, 8.14], [0.12, 5.7, 9.91], [2.98, 5.59, 1.95], [0.39, 2.78, 10.73], [10.27, 10.38, 7.38], [9.47, 2.13, 2.67], [1.93, 2.57, 2.83], [4.32, 9.07, 4.74], [7.55, 5.85, 4.15], [2.09, 7.55, 3.63], [10.39, 0.61, 4.57], [3.7, 4.31, 7.2], [8.2, 1.92, 6.7], [2.27, 10.66, 8.67], [7.5, 9.24, 8.44], [5.82, 5.0, 1.91], [1.65, 4.78, 4.79], [7.26, 8.85, 4.22], [6.11, 2.15, 8.03], [4.96, 1.89, 0.31], [4.39, 5.9, 4.6], [5.59, 10.23, 6.66], [9.28, 7.52, 6.35], [6.09, 10.39, 2.42], [1.05, 9.12, 6.26], [3.24, 1.99, 9.06], [7.49, 0.16, 0.05], [8.85, 1.91, 9.86]]}}, "density": {"method": "It's an input.", "g_per_cm3": 2.22}, "pressure": {"method": "The static pressure at that density, in r²SCAN+rVV10 by our DFT code.", "known_error": "It was within 1.5 GPa of VASP's in 19 films. It depends on the quench, and isn't a prediction of a deposited film's stress.", "gpa": -2.0}, "thermal_conductivity": {"method": "Calculated by the harmonic theory of Allen and Feldman, in r²SCAN+rVV10 without spin, by our plane-wave PAW DFT code. That relaxed the cell's atoms again at its volume, to 0.003 eV/Å, and found its force constants by perturbation theory, at 500 eV and the k-point (¼, ¼, ¼). They were interpolated to 4×4×4 wavevectors. The long-ranged forces of the Born charges are left out in this cell, where the filled and empty levels at that k-point, which may be a defect's, lie within 0.5 eV, and the levels there are smeared by 0.05 eV. A mode's diffusivity sums its couplings to the others by the heat flux, and we gave that sum's delta function a Gaussian's standard deviation of 1.9 meV, which is four spacings of the lower half of the modes. The modes have Bose–Einstein statistics, and the structure is frozen at every temperature. Anharmonicity, the long free paths of sound waves, any electrons' heat and a film's interfaces are left out.", "known_error": "It failed its check, and can read far too low. For 17 films of silicon nitride, silicon and carbon at room temperature, it gave a median 0.7 of the measured value, and 0.4 to 1.0 for eight in ten. It told them apart no better than one constant does. Hydrogenated silicon came out at a third of the measured value, and a bulk diamond-like carbon at under a tenth. Three carbon films read 0.8 to 1.5 at room temperature, and 0.4 to 0.9 at 100 K.", "cautions": ["Some of these results are doubtful; see the notes after them."], "at_300_k_w_per_m_k": 1.02, "along_x_y_and_z_at_300_k_w_per_m_k": [0.957, 1.03, 1.06], "by_temperature_w_per_m_k": {"100 K": 0.422, "150 K": 0.654, "200 K": 0.82, "250 K": 0.936, "300 K": 1.02, "400 K": 1.12, "500 K": 1.17, "600 K": 1.21}, "notes_on_the_results": {"cautions": ["In this cell, halving or doubling the Gaussian changes the value at 100 K by 15%."]}}, "run_times": ["r²SCAN+rVV10 relaxation, perturbation theory and Allen–Feldman sums in our DFT code (112 atoms): 524 s on 16 vCPUs (AMD EPYC)."]}